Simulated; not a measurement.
{"series": "The residual resistivity of TaN (WC type) with vacancies on sites of Ta", "what_changes": "their number", "about": "These values are gathered from the members' own records, and the series may have further members that aren't given here. A pair of members is compared in the methods that have both. The methods disagree on it if two put it in opposite orders, each by more than any stated margin, and it's otherwise too close to tell if one is within that margin. Signs are counted likewise. A percentage is null where the mean size is within the margin. Agreement between methods doesn't show that they're right.", "quantities": [{"quantity": "the residual resistivity, in µΩ·cm", "methods_and_checks": ["The Kubo–Greenwood formula on plane-wave DFT in VASP, with our own extrapolation from an added scattering rate η to none, in three random supercells of about 200 sites, with their atoms at rest after relaxations by a learned potential and then PBEsol. The cells' scatter leaves a value unsure by several per cent or more, in all the methods alike, so close members' order is unsure. We didn't calculate whether a crystal would hold so much disorder. We compared about 680 of our results with about 3 defects for each 100 sites, in PBEsol, with the dilute limit by another method and program, which they needn't match exactly. In hosts with ample carriers, about 530 defects with no spin gave a median of 0.99 times that limit, with four fifths between 0.78 and 1.22 times, and all between 0.3 and 2.5. Another 70 weak scatterers, whose limit is under 5 µΩ·cm, gave 0.8 to 2.3 times, and 34 that were run with spin 0.2 to 1.9. In semimetals and other hosts with few carriers, 46 gave 0.1 to 3.3 times. That leaves out the cases that we call unresolved and ten whose guests lay in another place, and no larger amount was compared. The functionals share these errors, so their spread is no bound on them. This method narrowly passed its lab check on crystals. r²SCAN (or PBEsol, for three with moments) was off by a factor of 1.32 on average, where our limit for passing is 1.35, against the measured residual resistivities of 21 crystals with 2 to 26% of vacancies or solutes. It gave 0.6 to 1.3 times the measured value, but 3.5 times for one nitride whose perfect crystal is unstable. It put in the right order all ten pairs that differ only in amount, and whose measured values differ by over 20%. None had interstitials or exchanged atoms, and none was of NiAl, TiN, Ru, Mo, Rh or Ir."], "members": [{"member": "2.9 for each 100 of all its sites, which is 6% of its Ta sites", "note": "In r²SCAN the cells have so few levels near the Fermi level that the extrapolation is doubtful. The perfect crystal should give zero, but gives 270 µΩ·cm in r²SCAN, 180 µΩ·cm in PBEsol and 180 µΩ·cm in LDA, as the fit can take low transitions between a crystal's own bands for scattering. So the method may not resolve this value, which could be much too high. The perfect crystal has few or slow carriers, which so few k-points sample poorly, so with few or weak defects the value may be off severalfold.", "r²SCAN": 705.0, "PBEsol": 585.0, "LDA": 581.0}, {"member": "5.9 for each 100 of all its sites, which is 12% of its Ta sites", "note": "The perfect crystal should give zero, but gives 270 µΩ·cm in r²SCAN, 180 µΩ·cm in PBEsol and 180 µΩ·cm in LDA, as the fit can take low transitions between a crystal's own bands for scattering. So the method may not resolve this value, which could be much too high. The perfect crystal has few or slow carriers, which so few k-points sample poorly, so with few or weak defects the value may be off severalfold.", "r²SCAN": 615.0, "PBEsol": 530.0, "LDA": 519.0}, {"member": "11.8 for each 100 of all its sites, which is 24% of its Ta sites", "note": "Above about 300 µΩ·cm, localisation and the functionals' too small gaps matter, so the true value may be far higher. The perfect crystal should give zero, but gives 270 µΩ·cm in r²SCAN, 180 µΩ·cm in PBEsol and 180 µΩ·cm in LDA, as the fit can take low transitions between a crystal's own bands for scattering. But these cells' spectrum in PBEsol is flat on average up to 0.3 eV, and each method's value is within 10% of what its lowest 0.05 eV gives with no fit, so the fit probably doesn't err so here. The perfect crystal has few or slow carriers, which so few k-points sample poorly, so with few or weak defects the value may be off severalfold. A cell changed its shape by 3%, which a film's surroundings might not allow.", "r²SCAN": 572.0, "PBEsol": 497.0, "LDA": 489.0}], "agreement": {"margin": 2.0, "all methods": {"on_each_member's_sign": {"agree": 3, "disagree": 0}, "on_each_pair's_order": {"agree": 3, "disagree": 0}}, "PBEsol against r²SCAN": {"on_each_member's_sign": {"agree": 3, "disagree": 0}, "on_each_pair's_order": {"agree": 3, "disagree": 0}, "mean_difference": -93.3, "mean_absolute_difference_as_percent_of_the_mean_size": 14.8, "mean_absolute_difference_in_changes_between_members_as_percent_of_their_mean_size": 33.8}, "LDA against r²SCAN": {"on_each_member's_sign": {"agree": 3, "disagree": 0}, "on_each_pair's_order": {"agree": 3, "disagree": 0}, "mean_difference": -101.0, "mean_absolute_difference_as_percent_of_the_mean_size": 16.0, "mean_absolute_difference_in_changes_between_members_as_percent_of_their_mean_size": 30.8}}}]}